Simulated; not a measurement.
{"formula": "LaMgAuP2", "space_group": "P3m1", "property": "lattice thermal conductivity", "of": {"temperature_K": 300}, "method": {"name": "the phonons' Boltzmann equation with three-phonon, four-phonon and isotope scattering, and wave-like tunnelling between branches, on forces from r²SCAN", "program": "The DFT code, phono3py 4.13 and FourPhonon 1.3, with our own scripts for the force constants", "known_error": "In our test of r²SCAN near 300 K on 7 crystals with such strongly damped phonons, it was typically a factor of 1.4 from the measured value, and mostly too low."}, "notes": ["The crystal is taken as perfectly ordered, and any mixing of its elements on one kind of site, as in a solid solution, would usually lower the conductivity, and greatly if their masses differ widely.", "The conductivity is a mean over directions, for the perfect lattice as it is at 0 K, whether or not that survives to this temperature.", "The force constants were fitted to the forces in 166 randomly displaced supercells, with Born charges found by perturbation theory with r²SCAN.", "The strongest bonds set the cubic forces' share, which says little of a loosely held atom.", "The carriers' medians are weighted by the heat that each mode carries, and that of the free path needn't be the product of the other two. These medians follow whichever modes still carry the heat, so more scattering can raise them.", "Branches are counted from the lowest at each wavevector.", "The phonons' mesh has 2,601 wavevectors, and a listed mode's share of the heat is that of all its equivalent wavevectors together. The modes nearest Γ also stand for the longer waves that the mesh misses, so their shares, and those of the lowest frequencies, depend on the mesh. The four-phonon rates are sampled at random, so the lifetime and share of a mode that is scattered mostly that way can be far off.", "Tunnelling between branches is in the conductivity, and is left out of the shares of the heat and of the medians.", "An element's sites are numbered in the order in which the structure lists them.", "Wavevectors q are in the reciprocal axes of the conventional cell.", "The values leave out spin–orbit coupling."], "caution": "Some of these results are doubtful; see the notes after them.", "values": {"conductivity_W_per_m_K": 1.7, "conductivity_by_axis_W_per_m_K": {"a": 2.0, "b": 2.0, "c": 1.1}, "isotopically_pure_conductivity_W_per_m_K": 1.7, "conductivity_in_100_nm_grains_W_per_m_K": 1.2, "conductivity_by_axis_within_one_100_nm_grain_W_per_m_K": {"a": 1.4, "b": 1.4, "c": 0.59}, "frequency_below_which_heat_is_carried_in_100_nm_grains_cm-1": {"50%": 93, "90%": 186}, "percent_of_heat_by_the_lowest_three_branches_in_100_nm_grains": 43, "lattice_thermal_diffusivity_mm2_per_s": 0.96, "isochoric_heat_capacity_MJ_per_m3_K": 1.76, "heat_carriers": {"median_free_path_nm": 34, "median_speed_km_per_s": 2.1, "median_lifetime_ps": 19, "percent_of_heat_capacity_that_carries_half_the_heat": 0.39}, "frequency_below_which_heat_is_carried_cm-1": {"50%": 30, "90%": 171}, "percent_of_heat_by_frequency_cm-1": {"0 to 20": 23, "20 to 40": 34, "40 to 60": 4, "60 to 80": 2, "80 to 100": 4, "100 to 120": 4, "120 to 140": 4, "140 to 160": 9, "160 to 180": 9, "180 to 200": 3, "over 200": 5}, "percent_of_heat_by_branch": {"1": 22, "2": 21, "3": 18, "4": 3, "5": 4, "6": 5, "7 to 15": 28}, "modes_that_carry_the_most_heat": [{"branch": 3, "at": "q = (1/17, 0, 0)", "equivalent_wavevectors": 6, "frequency_cm-1": 25, "speed_km_per_s": 4.1, "lifetime_ps": 41, "percent_of_heat": 7.0}, {"branch": 1, "at": "q = (1/17, 0, 0)", "equivalent_wavevectors": 6, "frequency_cm-1": 12, "speed_km_per_s": 2.3, "lifetime_ps": 110, "percent_of_heat": 5.7}, {"branch": 2, "at": "q = (1/17, 0, 0)", "equivalent_wavevectors": 6, "frequency_cm-1": 15, "speed_km_per_s": 2.6, "lifetime_ps": 81, "percent_of_heat": 5.5}, {"branch": 3, "at": "q = (0, 0, 1/9)", "equivalent_wavevectors": 2, "frequency_cm-1": 23, "speed_km_per_s": 3.9, "lifetime_ps": 79, "percent_of_heat": 4.3}, {"branch": 1, "at": "q = (1/17, 0, 1/9)", "equivalent_wavevectors": 6, "frequency_cm-1": 17, "speed_km_per_s": 2.2, "lifetime_ps": 60, "percent_of_heat": 2.6}, {"branch": 2, "at": "q = (0, 1/17, 1/9)", "equivalent_wavevectors": 6, "frequency_cm-1": 20, "speed_km_per_s": 2.4, "lifetime_ps": 53, "percent_of_heat": 2.6}, {"branch": 3, "at": "q = (0, 1/17, 1/9)", "equivalent_wavevectors": 6, "frequency_cm-1": 30, "speed_km_per_s": 3.2, "lifetime_ps": 28, "percent_of_heat": 2.5}, {"branch": 2, "at": "q = (1/17, 0, 1/9)", "equivalent_wavevectors": 6, "frequency_cm-1": 20, "speed_km_per_s": 2.4, "lifetime_ps": 50, "percent_of_heat": 2.5}], "heat_capacity_weighted_anharmonic_linewidth_percent_of_frequency": 5.3, "cubic_forces_at_classical_thermal_displacements_percent_of_harmonic": 21, "four_phonon_percent_of_heat_carrying_phonons_scattering": 21, "tunnelling_percent_of_conductivity": 6}, "structure": {"cell": {"a": 4.243, "c": 6.985}, "sites": [["La", "1a", 0, 0, 0], ["Mg", "1b", "1/3", "2/3", 0.4005], ["Au", "1c", "2/3", "1/3", 0.664], ["P", "1b", "1/3", "2/3", 0.7658], ["P", "1c", "2/3", "1/3", 0.2674]], "relaxed_in": "r²SCAN", "starting_structure": "a calculated one, made by putting other elements into a structure from the Materials Project or the Crystallography Open Database and relaxing it with the learned potential PET-OMat"}, "ground_state": {"method": "r²SCAN", "program": "dft", "energy_above_hull_meV_per_atom": 0, "magnetic_order": "none"}, "notes_on_the_results": {"notes": ["The conductivity would be 35% higher without four-phonon scattering, and unchanged in the relaxation-time approximation.", "Our own correction for the longest sound waves, which phono3py's mesh samples poorly, gives 14% of the conductivity.", "The grains' walls are taken to scatter every phonon. The conductivity in grains includes 0.11 W/(m K) of tunnelling, which was calculated again with the walls' scattering added to the modes' widths. The values by axis within one grain include tunnelling.", "Tunnelling isn't calculated again for the mean values without four-phonon scattering and with one isotope of each element, but is held at 0.11 W/(m K).", "By the fitted force constants, the lowest optical mode at Γ is 65 cm⁻¹, moving the atoms mostly perpendicular to c, with 51% of its kinetic energy on Au, 32% on La and 11% on P (10% on P2); and the lowest mode of the waves that double the cell, at A, is 31 cm⁻¹, moving the atoms mostly perpendicular to c, with 69% of its kinetic energy on Au and 21% on La. Under 40 cm⁻¹ the fit can be off by tens of cm⁻¹, and can hide a weak instability. A mode can be low because its atoms are heavy, so these shares needn't show which atom is held most loosely.", "At 300 K its phonons are strongly damped. Heat then also shifts their frequencies, which is left out, and can change the value by a third or more.", "A separate calculation of its harmonic spectrum, by frozen waves, found no imaginary mode at its own wavevectors.", "The remaining notes are on the crystal's structure and ground state.", "At its size, the gap in r²SCAN is typically 20 to 40% too narrow, by our tests, and can be under half the real one."]}, "run_times": {"this_property": ["Drawing of randomly displaced supercells: 1 s on 4 vCPUs (AMD EPYC).", "r²SCAN single point, 156 runs: from 9 s (20 atoms, 2×2×2 k-mesh) to 28 s (30 atoms, 12 k-points) on 4 vCPUs (AMD EPYC), summing to 46 min.", "r²SCAN single point, 14 runs (30 atoms): from 7 s (16 k-points) to 20 s (36 k-points) on 16 vCPUs (AMD EPYC), summing to 2.9 min.", "r²SCAN DFPT permittivity and Born charges with their ground state (5 atoms, 243 k-points, 576-point k-mesh for the density and further k-points of its own for the field's response): 1.7 min on 4 vCPUs (AMD EPYC).", "phono3py and FourPhonon, phonon Boltzmann transport with three-phonon scattering and randomly sampled four-phonon processes, after a fit of force constants to given forces (5 atoms, 2,601 three-phonon q-points): 6.9 min on 16 vCPUs (AMD EPYC).", "Together these used 5.8 vCPU-hours."]}}